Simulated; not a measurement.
{"formula": "Ti4N3", "space_group": "C2/m", "property": "relaxed structure and formation energy", "method": {"name": "r²SCAN", "program": "dft", "known_error": "On compounds other than oxides and halides in our tests, it missed measured formation enthalpies by 0.06 eV per atom and volumes by 1.6% on average. Its competing phases and elements may have used any of our builds. Put on one zero, their energies agreed within 0.13 meV per atom in nine of ten, but about one magnetic run in fifty ended in another state."}, "notes": ["A learned potential took the relaxation's first steps, and DFT finished it. No distortion of lower symmetry was looked for, except any that an order of spins or orbitals brings, so the crystal may be unstable against one.", "The hull is built from a list of measured and predicted phases of these elements, in the same method. Most of those were relaxed by a learned potential and then loosely by DFT, which in a few left the potential's cell as it was.", "In our tests the cohesive energies of 22 transition metals missed by 0.4 eV per atom on average, and a compound carries its elements' errors in proportion.", "The states at the Fermi level are averaged over about 0.1 eV.", "A label such as Ti1 counts that element's sites, in the structure's order.", "The formation energy is relative to ω-Ti (lower in r²SCAN than its usual form) and N₂ molecules."], "values": {"formation_energy_eV_per_atom": -1.689, "energy_above_hull_meV_per_atom": 80, "cohesive_energy_eV_per_atom": 6.42, "band_gap_eV": 0.0, "states_at_fermi_level_per_eV_per_atom": 0.38, "unenhanced_sommerfeld_coefficient_mJ_per_K2_per_mol_of_atoms": 0.88, "density_g_per_cm3": 5.16, "volume_Å3_per_atom": 10.73, "magnetic_order": "none", "dimensions_of_bonding": 3, "is_polar": false, "nearest_neighbours_Å": {"Ti–N": 2.04}, "neighbours": {"Ti1": "4 N (2 at 2.04, 1 at 2.09 and 1 at 2.13 Å) and 12 Ti at 2.88 to 3.08 Å", "Ti2": "5 N (1 at 2.06, 2 at 2.11 and 2 at 2.14 Å) and 12 Ti at 2.88 to 3.07 Å", "N1": "6 Ti (2 at 2.09 and 4 at 2.11 Å)", "N2": "6 Ti at 2.04 to 2.14 Å"}, "lowest_mixture_of_other_formulas": [{"formula": "Ti6N5", "space_group": "C2/m", "share_of_atoms": 0.786, "formation_energy_eV_per_atom": -1.854, "structure_is_from": "Alexandria"}, {"formula": "Ti2N", "space_group": "P4_2/mnm", "share_of_atoms": 0.214, "formation_energy_eV_per_atom": -1.458, "structure_is_from": "the Materials Project"}], "energy_above_that_mixture_meV_per_atom": 80}, "structure": {"cell": {"a": 11.072, "b": 2.964, "c": 5.156, "beta": 117.39}, "sites": [["Ti", "4i", 0.1274, 0, 0.4514], ["Ti", "4i", 0.3704, 0, 0.026], ["N", "2a", 0, 0, 0], ["N", "4i", 0.2637, 0, 0.2647]], "relaxed_in": "r²SCAN", "before_relaxation": {"source": "a calculated one from the Alexandria database", "space_group": "C2/m", "cell": {"a": 11.101, "b": 2.983, "c": 5.182, "beta": 117.27}, "sites": [["Ti", "4i", 0.1278, 0, 0.4513], ["Ti", "4i", 0.3698, 0, 0.0243], ["N", "2a", 0, 0, 0], ["N", "4i", 0.2642, 0, 0.2658]]}}, "notes_on_the_results": {"notes": ["Through its 4 N, Ti1 shares edges with 5 Ti, and corners with 10 Ti (Ti–N–Ti 93 to 180°). Through its 5 N, Ti2 shares edges with 8 Ti, and corners with 9 Ti (Ti–N–Ti 93 to 180°).", "Another structure of this formula, one from Alexandria in space group Cmmm, lies 66 meV per atom below the crystal. That structure has a formation energy of −1.755 eV per atom and 10.7 Å³ per atom, and is listed with 7 atoms in its primitive cell. On its own mesh of k-points, that structure's gap is zero in r²SCAN.", "No lower state came from starting with parallel spins."]}, "run_times": {"relaxation_and_ground_state": ["The learned potential PET-MAD, first guess at the structure, which DFT may not use (7 atoms): 11 s on 4 vCPUs (AMD EPYC).", "r²SCAN single point, 4 runs (7 atoms): from 9 s (432 k-points, light settings) to 15 s (432 k-points, spin-polarised, light settings) on 4 vCPUs (AMD EPYC), summing to 49 s.", "r²SCAN single point (7 atoms, 1,296 k-points): 7 s on 16 vCPUs (AMD EPYC).", "r²SCAN relaxation (7 atoms, 512 k-points, 6 steps): 11 s on 16 vCPUs (AMD EPYC).", "r²SCAN single point with band energies (7 atoms, 648 k-points, bands at 817 k-points): 10 s on 16 vCPUs (AMD EPYC).", "Together these used 11 vCPU-minutes."]}}